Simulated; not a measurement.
{"formula": "CaCu3Sn4O12", "space_group": "Im-3", "property": "band gap", "method": {"name": "HSE06, without phonons or spin–orbit coupling, but for the values that name the coupling", "program": "dft", "known_error": "In our tests on nine magnetic oxides of copper, HSE06's gap was always wider than the measured one, by 1.4 eV on average."}, "notes": ["Excitations within a partly filled d shell can absorb light far below this gap.", "That is with the moments along c, and is only an estimate, since a magnet's band edges may be other states in the two methods.", "The remaining notes are on the crystal's structure and ground state.", "r²SCAN can choose the wrong magnetic order, or give one to a crystal that really has none."], "values": {"band_gap_eV": 3.16, "gap_type": "direct", "valence_top_at": "Γ", "conduction_bottom_at": "Γ", "least_direct_gap_eV": 3.16, "band_gap_with_spin_orbit_eV": 3.15, "sizes_of_the_largest_moments_within_atomic_spheres_μB": {"Cu": 0.74}}, "structure": {"cell": {"a": 7.664}, "sites": [["Ca", "2a", 0, 0, 0], ["Cu", "6b", 0, 0.5, 0.5], ["Sn", "8c", 0.25, 0.25, 0.25], ["O", "24g", 0, 0.1707, 0.3075]], "relaxed_in": "r²SCAN", "starting_structure": "a calculated one from the Materials Project"}, "ground_state": {"method": "r²SCAN", "program": "dft", "energy_above_hull_meV_per_atom": 34, "band_gap_eV": 1.73, "band_gap_with_spin_orbit_eV": 1.72, "magnetic_order": "ferromagnetic"}, "notes_on_the_results": {"notes": ["Both edges belong to the majority spin.", "The gap with spin–orbit coupling is HSE06's, less the 0.01 eV that the coupling takes from the gap in r²SCAN on this structure."]}, "run_times": {"this_property": ["HSE06 single point (20 atoms, 32 k-points, spin-polarised): 65 s on 16 vCPUs (Intel Xeon)."]}}